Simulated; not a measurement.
{"formula": "Cu3POSe3", "space_group": "Cm", "property": "point defect", "of": {"defect": "As on Se's site", "site": ["Se", "2a", 0.9981, 0, 0.364]}, "method": {"name": "HSE06 supercell at one k-point, with the atoms held where r²SCAN left them after a search in PBEsol, and corrected for its size", "program": "VASP 6.6.1, with our DFT code for the band gap and the permittivities, our DFT code for the step to the valence-band top, and pydefect 0.10.1 for the correction", "known_error": "Only two deep acceptors' levels were checked, which were 0.06 and 0.13 eV deeper than measured. Any check of this hybrid's levels against measurement, here or in the notes, used r²SCAN's step from the supercell's highest filled level to the valence-band top. None was repeated with the hybrid's own step, which is used here. That step is calculated in our DFT code, and is taken to be the same in VASP."}, "notes": ["Charges from +1 to −1 were calculated, in a supercell of 48 atoms whose images lie 9.9 Å apart. There, at one mean-value k-point, away from Γ, VASP relaxed nine defect structures with PBEsol, and then, with r²SCAN, the best at each charge that the defect held. A relaxation stops, often at its first step in the second functional, once it is predicted to gain under 4 meV more in the first or 8 meV in the second, and that gain is counted. One that runs out of steps may have up to 50 meV left. The size correction (after Kumagai and Oba) uses a static permittivity of 9.6 to 15.2 by axis. Of two sites it is on the one that is lowest at a charge of −1, by 0.10 eV in PBEsol. Its other charges were started only there, and on another site its levels may differ.", "Only the nearest neighbours are listed, so longer bonds may be left out.", "The remaining notes are on the crystal's structure and ground state.", "r²SCAN binds monovalent Cu in oxides too weakly against divalent Cu and the metal, by about 0.1 eV for each Cu atom in our test against measurement. So it makes Cu₂O unstable against CuO and Cu, though the real one is stable.", "r²SCAN puts Cu's and Ag's filled d levels too high, so such a compound's gap is typically 0.6 to 1.1 eV too narrow, and can close."], "caution": "Some of these results are doubtful; see the notes after them.", "values": {"host_band_gap_eV": 1.27, "stable_charges": [0, -1], "transition_levels": [{"charges": "0/-1", "above_valence_band_eV": null, "below_conduction_band_eV": null}]}, "structure": {"cell": {"a": 8.215, "b": 7.454, "c": 6.353, "beta": 129.07}, "sites": [["Cu", "2a", 0, 0, 0], ["Cu", "4b", 0.1694, 0.282, 0.5932], ["P", "2a", 0.6441, 0, 0.1264], ["O", "2a", 0.5835, 0, 0.31], ["Se", "2a", 0.9981, 0, 0.364], ["Se", "4b", 0.0346, 0.264, 0.8372]], "relaxed_in": "r²SCAN", "starting_structure": "a calculated one from the Open Quantum Materials Database"}, "ground_state": {"method": "r²SCAN", "program": "our DFT code", "energy_above_hull_meV_per_atom": 122, "magnetic_order": "none"}, "notes_on_the_results": {"notes": ["VASP then ran HSE06 on two of the defect's structures and on the perfect cell, with the atoms held. Those are the states that were stable in r²SCAN or might become so, and the hybrid hasn't tested any other charge. The valence-band top is the perfect cell's highest level, moved by HSE06's own step from its k-point to the true top, and the gap of 1.3 eV is HSE06's by our DFT code. The step from the perfect cell's highest filled level to the valence-band top is 0.46 eV, by two HSE06 runs in our DFT code on r²SCAN's structures: the perfect supercell at its one k-point, and the crystal's own cell on a k-mesh. Having only one k-point shifts that level, usually downwards through the exact exchange, and counting the step from it cancels that error.", "A carrier is widely spread in the hybrid. In so small a cell its exchange with itself and the size correction then make its level too deep, so that isn't settled. In our tests such acceptors came out 0.15 to 0.35 eV deeper than measured.", "As the Fermi level rises through the gap, the defect's charge goes from 0 to −1. (0/−1) isn't settled, and came out 0.22 eV above the valence-band top and 1.05 eV below the conduction-band bottom. No positive state was found to be stable in the gap.", "Counting from the valence-band top, the study from r²SCAN's energies, in the same gap, has (0/−1) shallow, about 0.06 eV from the valence-band top by a hydrogen-like model.", "At a charge of −1, it has 1 P at 2.24 Å and 3 Cu at 2.29 to 2.34 Å, where Se had 1 P at 2.28 Å and 3 Cu at 2.32 to 2.44 Å. At a charge of 0, with one unpaired electron and 53% of the atoms' spin on one As and three Cu, it has 3 Cu at 2.27 to 2.37 Å and 1 P at 2.28 Å, where Se had 1 P at 2.28 Å and 3 Cu at 2.32 to 2.44 Å.", "At a charge of 0 a carrier has a wide orbital, which in so small a cell gains up to 0.14 eV too much by exchange with itself, so it may be bound that much less."]}, "run_times": {"this_property": ["Our DFT code, r²SCAN single point (8 atoms, 60 k-points): 7 s on 4 vCPUs (Intel Xeon 6975P-C).", "Our DFT code, HSE06 single point with band energies (8 atoms, 5×5×5 k-mesh, bands at 2 k-points): 2.2 min on 16 vCPUs (AMD EPYC).", "Our DFT code, r²SCAN single point with band energies (8 atoms, 128 k-points, bands at 4 k-points): 18 s on 4 vCPUs (Intel Xeon 6975P-C).", "Our DFT code, r²SCAN DFPT Γ-point phonons, permittivity and Born charges with their ground state (8 atoms, 252 k-points, further k-points of its own for the field's response): 2.5 min on 16 vCPUs (AMD EPYC).", "pydefect, finite-size charge corrections, 10 runs: 2 to 3 s each on 4 vCPUs (AMD EPYC), summing to 24 s.", "Our DFT code, HSE06 single point of the perfect supercell for the step to the valence-band top (48 atoms, 1 k-point): 44 s on 16 vCPUs (Intel Xeon).", "Our DFT code, HSE06 single point with band edges for the step to the valence-band top (8 atoms, 150 k-points): 79 s on 16 vCPUs (Intel Xeon).", "Its runs, timed or not, include those on the perfect crystal, and the semilocal search for the defect's structures."]}}